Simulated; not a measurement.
{"formula": "SrGaWO5", "space_group": "C2/c", "property": "magnetic ground state among collinear orders", "method": {"name": "r²SCAN+U (U = 3 eV on W)", "program": "dft", "known_error": "On oxides and halides with a U in our tests, it told rightly whether a magnet has a net moment or is an antiferromagnet in 158 of 184, missed measured ordered moments by 0.3 μB on average, and gave an order to 10 of 11 that really have none. Its competing phases and elements may have used one too. Put on one zero, their energies agreed within 0.13 meV per atom in nine of ten, but about one magnetic run in fifty ended in another state."}, "notes": ["The moments are spins alone, and a site's is that within a sphere whose radius is about 0.4 of its atom's shortest bond. That holds only a third to three quarters of a 4d or 5d ion's spin.", "The values with spin–orbit coupling rest on a further run, with no atom moved and the spins started along c. All the others leave it out.", "The gap in r²SCAN+U may be too narrow, but a U on Mo or W can also open a gap in a crystal that is really a metal.", "The magnetic orders were compared without spin–orbit coupling, which is strong on W, and can change which is lowest.", "A U can give moments to a compound with one d electron that really has none, as it does the metal SrVO₃, and VO₂, whose ions really pair."], "caution": "Some of these results are doubtful; see the notes after them.", "values": {"magnetic_order": "antiferromagnetic", "kind_of_order_is_decided_in_this_method": true, "net_moment_μB_per_formula_unit": 0.0, "site_moments_μB": {"W": [0.46, -0.46]}, "with_spin_orbit": {"sizes_of_spin_moments_μB": {"W": 0.44}}, "without_it_on_the_same_k_points": {"sizes_of_spin_moments_μB": {"W": 0.46}}, "list_of_orders": [{"order": "the ground state's order (spins opposed in none of the W–W pairs at 3.76 Å and all at 5.76 Å)", "energy_meV_per_magnetic_atom": -1.6}, {"order": "spins opposed in none of the W–W pairs at 3.76 Å and half at 5.76 Å", "energy_meV_per_magnetic_atom": -0.8}, {"order": "parallel spins", "energy_meV_per_magnetic_atom": 0}, {"order": "spins opposed in half of the W–W pairs at 3.76 Å and all at 5.76 Å", "energy_meV_per_magnetic_atom": 7.5}, {"order": "spins opposed in all of the W–W pairs at 3.76 Å and none at 5.76 Å", "energy_meV_per_magnetic_atom": 18.0}]}, "structure": {"cell": {"a": 6.904, "b": 9.228, "c": 7.52, "beta": 114.71}, "sites": [["Sr", "4e", 0, 0.3258, 0.25], ["Ga", "4e", 0, 0.6898, 0.25], ["W", "4a", 0, 0, 0], ["O", "4e", 0, 0.0573, 0.25], ["O", "8f", 0.0937, 0.2046, 0.5949], ["O", "8f", 0.2046, 0.4408, 0.9053]], "relaxed_in": "r²SCAN+U (U = 3 eV on W)", "starting_structure": "a calculated one from the Alexandria database"}, "ground_state": {"method": "r²SCAN+U", "program": "dft", "energy_above_hull_meV_per_atom": 64}, "notes_on_the_results": {"notes": ["By their coarse meshes of k-points, the list's energies can be several meV off.", "The lowest calculated mixture of competing phases rests on the fitted energy of W, with which that metal's compounds are usually off by 0.1 eV for each of its atoms, and seldom by over 0.3. Alloys and other metal-rich compounds of W are left out in r²SCAN+U, and one of them might lower the mixture.", "Spins are parallel out to 3.76 Å, and opposed in all of the W–W pairs at 5.76 Å and in all at 6.04 Å. The spins form alternating (010) layers, 4.6 Å apart. The pairs that O bridges at over 140° are W–O–W at 3.76 Å (149°), all parallel.", "This is the lowest state found from nine collinear starts. The list's distances and energies, per W, are from rougher runs with fewer k-points, on the structure relaxed from parallel spins. With the full k-points, and relaxed only where that promised a gain, this state lies 1.6 meV per W below parallel spins. Relaxing this order promised next to no gain, so its structure is the one to which the parallel start relaxed. The list leaves out further states, from +7.7 up.", "The electrons with a U may settle in several states, and this is the lowest that a search found in this cell."]}}